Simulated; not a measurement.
{"formula": "Li2Cd3(SeO3)4", "space_group": "P-1", "property": "relaxed structure and formation energy", "method": {"name": "r²SCAN", "program": "dft", "known_error": "On oxides and halides in our tests, it missed measured formation enthalpies by 0.07 eV per atom and volumes by 1% on average. Its competing phases and elements may have used any of our builds. Put on one zero, their energies agreed within 0.13 meV per atom in nine of ten, but about one magnetic run in fifty ended in another state."}, "notes": ["A learned potential took the relaxation's first steps, and DFT finished it. No distortion of lower symmetry was looked for, except any that an order of spins or orbitals brings, so the crystal may be unstable against one.", "The hull is built from a list of measured and predicted phases of these elements, in the same method. Most of those were relaxed by a learned potential and then loosely by DFT, which in a few left the potential's cell as it was.", "A label such as Li1 counts that element's sites, in the structure's order.", "The formation energy is relative to bcc Li, hcp Cd, trigonal Se and O₂ molecules.", "Our list of phases has no other structure of this formula, so none was compared.", "The gap in r²SCAN is typically 20 to 30% too narrow, by our tests."], "values": {"formation_energy_eV_per_atom": -1.283, "energy_above_hull_meV_per_atom": 1, "cohesive_energy_eV_per_atom": 3.69, "band_gap_eV": 4.09, "gap_is_direct": false, "least_direct_gap_eV": 4.26, "density_g_per_cm3": 4.6, "volume_Å3_per_atom": 14.75, "magnetic_order": "none", "dimensions_of_bonding": 3, "is_polar": false, "nearest_neighbours_Å": {"Se–O": 1.66, "Li–O": 1.94, "Cd–O": 2.22}, "neighbours": {"Li1": "4 O at 1.94 to 2.00 Å [LiO₄, with angles of 90 to 133°]", "Li2": "4 O (3 at 1.95 to 1.98 and 1 at 2.23 Å) [LiO₄, with angles of 86 to 127°]", "Cd1 and Cd4": "6 O at 2.22 to 2.43 Å", "Cd2": "6 O (2 at 2.22, 2 at 2.23 and 2 at 2.49 Å) [CdO₆ octahedron, uneven bonds, angles 86 to 94°]", "Cd3": "7 O at 2.25 to 2.68 Å", "Se1, Se2, Se3 and Se4": "3 O at 1.66 to 1.75 Å [SeO₃ trigonal pyramid]", "O1": "1 Se at 1.70 Å, 2 Li at 1.94 and 2.00 Å and 1 Cd at 2.48 Å", "O2": "1 Se at 1.66 Å and 1 Li at 1.95 Å", "O3, O6, O7 and O11": "1 Se at 1.70 to 1.71 Å and 2 Cd at 2.22 to 2.32 Å", "O4, O5 and O9": "1 Se at 1.70 to 1.75 Å, 1 Li at 1.96 to 1.99 Å and 2 Cd at 2.31 to 2.68 Å", "O8": "1 Se at 1.68 Å and 1 Cd at 2.23 Å (Se–O–Cd 132°)", "O10": "1 Se at 1.70 Å, 1 Li at 1.96 Å and 1 Cd at 2.22 Å", "O12": "1 Se at 1.75 Å, 1 Li at 2.23 Å and 2 Cd at 2.30 and 2.39 Å"}, "shortest_distances_of_other_pairs_Å": {"Li–Li": 2.78, "Li–Cd": 3.25, "Cd–Cd": 3.55}, "lowest_mixture_of_other_formulas": [{"formula": "CdSeO3", "space_group": "Pnma", "share_of_atoms": 0.714, "formation_energy_eV_per_atom": -1.119, "structure_is_from": "the Materials Project"}, {"formula": "Li2SeO3", "space_group": "C2/c", "share_of_atoms": 0.286, "formation_energy_eV_per_atom": -1.698, "structure_is_by_analogy": true}], "energy_above_that_mixture_meV_per_atom": 1}, "measured": ["Measured at 298 K: a = 7.720 Å, b = 8.659 Å, c = 10.726 Å, α = 103.31°, β = 92.22° and γ = 116.45° (Lü et al., Journal of Solid State Chemistry, 2017; COD 1560330). The relaxed volume is 0.5% larger. In the measured cell, the relaxed fractional coordinates put every atom within 0.14 Å of its measured place.", "Measured: band gap 4.88 eV (powder, UV-vis diffuse reflectance).", "Measured: volume 14.68 Å³/atom (298 K, diffraction)."], "structure": {"cell": {"a": 7.682, "b": 8.596, "c": 10.838, "alpha": 103.74, "beta": 92.41, "gamma": 115.38}, "sites": [["Li", "2i", 0.1038, 0.4568, 0.0826], ["Li", "2i", 0.2051, 0.4534, 0.5657], ["Cd", "1a", 0, 0, 0], ["Cd", "1b", 0, 0, 0.5], ["Cd", "2i", 0.3169, 0.3854, 0.8377], ["Cd", "2i", 0.3474, 0.2836, 0.291], ["Se", "2i", 0.0688, 0.7322, 0.7067], ["Se", "2i", 0.1399, 0.8158, 0.2272], ["Se", "2i", 0.479, 0.7512, 0.4289], ["Se", "2i", 0.4867, 0.7876, 0.0181], ["O", "2i", 0.0015, 0.3639, 0.8996], ["O", "2i", 0.023, 0.5183, 0.6583], ["O", "2i", 0.0476, 0.182, 0.6946], ["O", "2i", 0.0677, 0.27, 0.1679], ["O", "2i", 0.0926, 0.2555, 0.4041], ["O", "2i", 0.1968, 0.9893, 0.1601], ["O", "2i", 0.2767, 0.1611, 0.9313], ["O", "2i", 0.3129, 0.0584, 0.5116], ["O", "2i", 0.3833, 0.6048, 0.0748], ["O", "2i", 0.4183, 0.6835, 0.5626], ["O", "2i", 0.4435, 0.6813, 0.8578], ["O", "2i", 0.4391, 0.4017, 0.6481]], "relaxed_in": "r²SCAN", "before_relaxation": {"source": "a measured one from the Crystallography Open Database", "space_group": "P-1", "cell": {"a": 7.72, "b": 8.659, "c": 10.726, "alpha": 103.31, "beta": 92.22, "gamma": 116.45}, "sites": [["Li", "2i", 0.107, 0.4593, 0.0861], ["Li", "2i", 0.1861, 0.4471, 0.568], ["Cd", "1a", 0, 0, 0], ["Cd", "1b", 0, 0, 0.5], ["Cd", "2i", 0.3212, 0.3837, 0.8363], ["Cd", "2i", 0.348, 0.2804, 0.2971], ["Se", "2i", 0.0704, 0.7383, 0.71], ["Se", "2i", 0.1383, 0.8134, 0.2289], ["Se", "2i", 0.4728, 0.7496, 0.4296], ["Se", "2i", 0.4868, 0.7857, 0.0155], ["O", "2i", 0.0006, 0.3625, 0.8991], ["O", "2i", 0.0111, 0.522, 0.6595], ["O", "2i", 0.0486, 0.1935, 0.6902], ["O", "2i", 0.0638, 0.2635, 0.1643], ["O", "2i", 0.084, 0.2453, 0.4022], ["O", "2i", 0.1923, 0.9879, 0.1655], ["O", "2i", 0.2774, 0.1581, 0.9294], ["O", "2i", 0.3142, 0.0669, 0.5065], ["O", "2i", 0.3805, 0.6052, 0.0749], ["O", "2i", 0.4076, 0.6776, 0.5617], ["O", "2i", 0.4472, 0.6795, 0.8563], ["O", "2i", 0.4564, 0.4047, 0.6501]]}}, "notes_on_the_results": {"notes": ["Through its 4 O, Li1 shares edges with 1 Li and 1 Cd, and corners with 4 Cd and 4 Se. Through its 4 O, Li2 shares an edge with 1 Cd, and corners with 3 Cd and 4 Se. Through its 6 to 7 O, each Cd shares edges with 0 to 1 Li, 0 to 2 Cd and 0 to 3 Se, and corners with 2 to 3 Li, 1 to 4 Cd and 1 to 6 Se. Through its 3 O, each Se shares edges with 0 to 2 Cd, and corners with 1 to 3 Li and 2 to 4 Cd.", "The relaxed crystal is itself among the listed phases, and the Materials Project or the COD lists a sample in its space group.", "No moments survive from a start with parallel spins.", "The band gap is indirect, from the zone-boundary point k = (0, 0.5, 0) to a point near k = (0.38, −0.2, 0.45). The least direct gap lies at the zone-boundary point k = (0, 0.5, 0). Here k is in the reciprocal axes of the conventional cell."]}, "run_times": {"relaxation_and_ground_state": ["The learned potential PET-MAD, first guess at the structure, which DFT may not use (42 atoms): 15 s on 4 vCPUs (Intel Xeon).", "r²SCAN single point, 2 runs (42 atoms): 26 s (18 k-points, spin-polarised) and 33 s (75 k-points) on 16 vCPUs (AMD EPYC).", "r²SCAN relaxation (42 atoms, 18 k-points, 7 steps): 25 s on 16 vCPUs (AMD EPYC).", "r²SCAN single point with band energies, 3 runs (42 atoms, 18 k-points): from 17 s (bands at 15 k-points) to 35 s (bands at 95 k-points) on 16 vCPUs (AMD EPYC), summing to 85 s.", "Together these used 46 vCPU-minutes."]}}